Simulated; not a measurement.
{"formula": "Ag6Au5Sn", "space_group": "Immm", "property": "plasma frequency and Fermi velocity", "method": {"name": "r²SCAN", "program": "The DFT code and BoltzTraP2 26.3.1", "known_error": "In our tests on 28 metals, its plasma frequencies missed the measured ones by 13% in the median and were mostly too high, most of all in the magnets Fe and FeSn, at 1.7 and 2.6 times the measured."}, "notes": ["BoltzTraP2 interpolated the bands from 3194 irreducible k-points. The sums over the Fermi surface are at 300 K, without spin–orbit coupling. The plasma frequency is Drude's, unscreened. All electrons are taken to have one mean free path λ, which isn't calculated. Correlations that make electrons heavier are left out."], "values": {"plasma_frequency_eV": 6.8, "rms_fermi_velocity_1e5_m_per_s": 10.9, "resistivity_times_mean_free_path_1e-16_ohm_m2": 12.0, "lowest_plasma_frequency_eV": 5.96, "highest_plasma_frequency_eV": 7.48, "resistivity_times_mean_free_path_along_best_axis_1e-16_ohm_m2": 10.1, "resistivity_times_mean_free_path_along_worst_axis_1e-16_ohm_m2": 15.0}, "structure": {"cell": {"a": 4.067, "b": 8.466, "c": 12.442}, "sites": [["Ag", "4g", 0, 0.2421, 0], ["Ag", "8l", 0, 0.2541, 0.3317], ["Au", "2b", 0, 0.5, 0.5], ["Au", "4i", 0, 0, 0.1671], ["Au", "4j", 0.5, 0, 0.3331], ["Sn", "2c", 0.5, 0.5, 0]], "relaxed_in": "r²SCAN", "starting_structure": "a calculated one from the Alexandria database"}, "ground_state": {"method": "r²SCAN", "program": "dft", "energy_above_hull_meV_per_atom": 26, "magnetic_order": "none"}, "notes_on_the_results": {"notes": ["The plasma frequency is 7.48 eV along a, 6.86 along c and 5.96 along b, with a root mean square of 6.80. On their own k-mesh, these sums have 0.27 states per eV and atom at the Fermi level.", "The resistivity times λ is 10.1 × 10⁻¹⁶ Ω m² along a, 12.0 along c and 15.0 along b, with a harmonic mean of 12.0."]}, "run_times": {"this_property": ["r²SCAN single point with band energies, 14 runs (12 atoms, 288 k-points): from 11 s (bands at 76 k-points) to 56 s (bands at 638 k-points) on 16 vCPUs (AMD EPYC), summing to 8.1 min.", "BoltzTraP2, band interpolation and Boltzmann transport, 4 runs (12 atoms, 6 bands): from 13 s (76 irreducible k-points) to 20 s (1,151 irreducible k-points) on 4 vCPUs (AMD EPYC), summing to 60 s.", "BoltzTraP2, band interpolation and Boltzmann transport (12 atoms, 6 bands, 3,194 irreducible k-points): 38 s on 32 vCPUs (AMD EPYC).", "Together these used 2.6 vCPU-hours."]}}